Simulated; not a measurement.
{"material": "amorphous SiO₂/largely crystalline HfO₂ with an oxide layer of 75% B and 25% Ba", "family": "dipole layers between amorphous silica and largely crystalline hafnia", "design": {"dopant": "B", "codopant": "Ba", "share": 25}, "added_cations_1e14_per_cm2": {"B": 5.44, "Ba": 1.81}, "method": "Learned potentials made this structure. NEP89 quenched the two films, and PET-MAD relaxed them, and then, with every mass set to 25 u, melted the middle of the stack at 5000 K, held it at 3200 K for 4.5 ps, cooled it to 1400 K in 9 ps and then to 100 K, and relaxed it. r²SCAN at 500 eV (PAW, Γ point, dipole correction) then relaxed it for up to 12 steps, towards 0.12 eV/Å. Atoms tagged 0 stayed where the potentials put them, and those tagged 2 moved as one body. The undoped stacks' and crystalline oxides' values were calculated beforehand in the DFT code, with the same PAW files. A threshold shift is the vacuum step of a blank, which is the same stack with a layer of HfO₂, less this stack's.", "check_against_measurements": "This method missed its check: for six elements, differences between mean shifts were 0.32 V off, where 0.25 was allowed and predicting no change gives 0.44. That supports a large change's direction, and not its size. The other quantities are unchecked. No measured shift was compared for B. No measured shift was compared for Ba.", "limits": "There is no silicon channel, gate metal or fixed charge, and the layer was put at the interface by hand. The potentials have no explicit long-range electrostatics. PET-MAD's energies favour large dipoles more than r²SCAN's do, so it probably exaggerates differences between layers. The slab's free faces can set its gap. The melt's height is fixed by an assumed volume for each oxide, which the added thickness mostly repeats.", "note": "This is one small glass. Its step scatters from glass to glass by 0.6 to 1.2 V, depending on the layer, so only the mean of many is a prediction. A state's shares are as the DFT code divides it among the atoms, and another division would give other shares.", "zero_of_the_shifts": "The blank only adds HfO₂ to HfO₂, which should shift nothing, yet its vacuum step lies 0.26 ± 0.05 V from that of the stack with no layer, for an unknown cause. So the zero of these shifts is unsure by about that much, and those from the blank were mostly more negative than the measured ones.", "threshold_shift_of_all_cells_V": {"mean": -0.662, "standard_error": 0.083, "cells": 128, "mean_from_the_stack_with_no_layer": -0.397}, "r2SCAN": {"vacuum_step_hafnia_less_silica_eV": -0.516, "slab_gap_eV": 3.739, "highest_filled_state_shares": {"Si": 0.0, "O": 0.95, "Hf": 0.03, "Ba": 0.01, "B": 0.01}, "lowest_empty_state_shares": {"Si": 0.0, "O": 0.41, "Hf": 0.59, "Ba": 0.0, "B": 0.0}, "threshold_shift_V": -0.725, "largest_force_left_eV_per_angstrom": 0.062, "dopants": {"B": {"effective_coordination_number": 2.98, "oxygen_bond_angstrom": 1.369, "share_of_its_oxygens_on_Si": 0.44, "share_of_its_oxygens_on_Hf": 0.44}, "Ba": {"effective_coordination_number": 4.36, "oxygen_bond_angstrom": 2.65, "share_of_its_oxygens_on_Si": 0.0, "share_of_its_oxygens_on_Hf": 0.9}}, "Si_O_Si_bridges": 43, "oxygens_on_one_Si": 10, "O_O_bonds": 0}, "structure_from_the_learned_potentials": {"cell_angstrom": [10.5, 10.5, 29.0], "elements": "Si Si O O O O Si Si O Si Si Si O O Si O O O O O Si Si Si O Si Si O O Si Si O Si O O O O O Si Si O O O O O O O O O O O Si O Si O O O Si O O O Si O O O O O O O O Si Si O O O O O Hf Hf Hf O O O Hf O O O O O Hf O Hf O Hf O O O O Hf O O Hf O Hf Hf Hf O O Hf Hf O Hf O O O O O Hf O O O O O Hf Hf Hf O Hf O Hf O O O O O O Hf O O O O O Hf O Hf Ba Ba B B O O O O O O O O B O B B O B O", "tags": "1110111010001000001010101001111100010000111001100100101001011110011001011121111112121222212121211222122211121122221211122121211222111122222211211111111111111111111", "positions_angstrom": [[0.813, 9.384, 11.621], [8.105, 1.098, 9.233], [1.94, 5.745, 9.618], [2.651, 1.291, 7.236], [1.62, 8.192, 12.388], [9.249, 0.77, 10.378], [3.262, 8.103, 12.385], [8.625, 1.405, 6.126], [5.455, 4.652, 13.208], [2.862, 2.906, 7.166], [1.826, 6.92, 8.519], [10.411, 3.842, 6.077], [3.958, 4.74, 10.93], [6.499, 3.457, 7.4], [7.624, 4.631, 7.444], [4.256, 3.054, 6.245], [7.015, 5.874, 6.62], [8.949, 10.359, 5.704], [3.713, 6.625, 12.844], [7.37, 8.236, 5.578], [9.49, 0.958, 11.99], [3.783, 0.12, 7.273], [2.7, 4.351, 9.966], [3.461, 9.398, 6.242], [8.779, 7.982, 11.238], [7.291, 8.768, 8.784], [8.755, 1.414, 7.77], [4.924, 1.185, 17.484], [7.087, 4.657, 13.136], [8.051, 3.904, 10.206], [8.072, 0.643, 12.72], [3.996, 5.063, 12.522], [2.096, 7.242, 5.373], [6.136, 8.044, 7.894], [7.091, 1.838, 5.64], [10.179, 2.375, 12.363], [9.135, 4.276, 6.989], [0.604, 6.722, 5.86], [6.324, 7.329, 6.431], [3.176, 3.6, 8.625], [0.099, 10.429, 12.633], [7.709, 5.954, 13.895], [7.407, 2.439, 9.854], [7.843, 4.937, 9.007], [9.776, 2.42, 5.494], [7.608, 7.96, 10.133], [1.671, 8.36, 9.192], [1.421, 3.504, 6.66], [3.222, 7.095, 7.696], [9.66, 3.764, 10.28], [3.409, 7.758, 6.218], [8.639, 8.682, 7.825], [4.945, 10.342, 13.529], [4.869, 7.239, 5.709], [3.764, 8.402, 10.859], [10.0, 7.893, 5.595], [8.78, 8.806, 6.177], [1.904, 10.246, 10.761], [7.026, 10.352, 9.032], [8.197, 8.766, 12.523], [0.241, 3.601, 11.451], [7.799, 3.435, 13.918], [1.684, 3.379, 10.778], [5.224, 0.85, 7.049], [3.758, 9.966, 8.734], [0.318, 4.9, 12.415], [3.004, 4.116, 13.337], [0.204, 5.249, 5.24], [0.657, 6.54, 7.478], [2.845, 9.281, 9.839], [5.748, 2.313, 6.528], [7.438, 4.49, 11.576], [3.62, 6.326, 19.954], [6.612, 2.36, 20.185], [7.843, 2.489, 23.755], [1.141, 9.481, 20.16], [4.085, 2.823, 14.453], [7.069, 4.209, 19.111], [0.417, 4.065, 19.305], [7.826, 9.551, 16.598], [3.624, 2.101, 19.581], [2.593, 5.994, 23.748], [10.422, 7.856, 19.566], [10.285, 2.492, 23.698], [1.884, 10.005, 17.614], [7.845, 5.988, 23.75], [2.587, 9.493, 23.752], [10.239, 7.745, 21.741], [8.99, 7.741, 23.328], [6.034, 2.503, 15.224], [6.403, 9.489, 22.227], [0.988, 2.321, 20.208], [8.991, 0.738, 23.33], [2.375, 4.266, 18.592], [7.516, 4.236, 21.938], [9.187, 6.025, 15.859], [8.743, 7.309, 18.788], [3.737, 0.74, 23.328], [4.989, 0.739, 21.743], [7.518, 0.737, 21.942], [2.026, 0.651, 19.358], [4.99, 7.738, 21.741], [3.737, 7.742, 23.325], [3.739, 4.241, 23.329], [8.534, 1.156, 19.963], [3.738, 4.098, 16.072], [9.176, 9.84, 19.491], [1.154, 5.994, 22.222], [7.58, 8.858, 18.422], [6.388, 5.7, 20.129], [6.403, 5.988, 22.226], [7.517, 7.74, 21.94], [4.989, 4.24, 21.745], [10.24, 0.74, 21.742], [5.2, 3.908, 18.445], [10.286, 5.993, 23.695], [3.378, 2.65, 17.385], [7.229, 0.707, 18.463], [5.895, 7.87, 18.139], [2.267, 7.745, 21.933], [2.268, 0.744, 21.936], [6.272, 9.532, 20.112], [6.402, 2.486, 22.228], [6.647, 0.64, 16.374], [1.151, 9.494, 22.222], [9.004, 3.032, 19.357], [5.271, 0.826, 19.464], [10.281, 9.494, 23.697], [1.154, 2.493, 22.224], [2.592, 2.493, 23.753], [8.202, 1.799, 15.623], [3.188, 7.976, 17.796], [0.842, 7.901, 17.76], [3.768, 9.207, 13.421], [5.028, 9.489, 23.695], [8.99, 4.238, 23.325], [5.034, 2.489, 23.701], [5.036, 5.993, 23.701], [7.838, 9.49, 23.76], [2.268, 4.242, 21.938], [0.648, 5.953, 20.068], [3.953, 4.474, 19.869], [10.24, 4.239, 21.739], [4.496, 8.039, 19.433], [0.458, 0.814, 15.822], [1.985, 5.939, 16.253], [2.016, 8.651, 17.738], [10.069, 6.017, 12.544], [7.874, 4.785, 17.412], [10.006, 6.579, 13.803], [3.754, 9.969, 19.586], [10.275, 4.762, 17.492], [4.415, 1.302, 13.152], [5.595, 10.249, 14.986], [2.896, 1.742, 15.544], [6.102, 9.832, 12.478], [7.368, 2.62, 14.92], [1.502, 1.952, 17.805], [7.436, 9.911, 12.591], [9.076, 5.182, 16.962], [9.314, 6.484, 11.518], [8.91, 6.187, 14.554], [10.112, 8.748, 10.748]]}, "structure_after_r2SCAN": {"cell_angstrom": [10.5, 10.5, 29.0], "elements": "Si Si O O O O Si Si O Si Si Si O O Si O O O O O Si Si Si O Si Si O O Si Si O Si O O O O O Si Si O O O O O O O O O O O Si O Si O O O Si O O O Si O O O O O O O O Si Si O O O O O Hf Hf Hf O O O Hf O O O O O Hf O Hf O Hf O O O O Hf O O Hf O Hf Hf Hf O O Hf Hf O Hf O O O O O Hf O O O O O Hf Hf Hf O Hf O Hf O O O O O O Hf O O O O O Hf O Hf Ba Ba B B O O O O O O O O B O B B O B O", "tags": "1110111010001000001010101001111100010000111001100100101001011110011001011121111112121222212121211222122211121122221211122121211222111122222211211111111111111111111", "positions_angstrom": [[0.753, 9.352, 11.598], [8.097, 1.099, 9.229], [1.95, 5.75, 9.617], [2.651, 1.291, 7.236], [1.536, 8.142, 12.352], [9.247, 0.783, 10.361], [3.179, 8.013, 12.349], [8.625, 1.405, 6.126], [5.301, 4.532, 13.246], [2.862, 2.906, 7.166], [1.826, 6.92, 8.519], [10.411, 3.842, 6.077], [3.891, 4.618, 10.972], [6.499, 3.457, 7.4], [7.624, 4.631, 7.444], [4.256, 3.054, 6.245], [7.015, 5.874, 6.62], [8.949, 10.359, 5.704], [3.605, 6.529, 12.78], [7.37, 8.236, 5.578], [9.465, 0.962, 11.977], [3.783, 0.12, 7.273], [2.656, 4.327, 9.968], [3.461, 9.398, 6.242], [8.686, 7.99, 11.302], [7.291, 8.768, 8.784], [8.755, 1.414, 7.77], [4.474, 0.992, 17.681], [6.916, 4.443, 13.192], [7.979, 3.891, 10.224], [8.034, 0.686, 12.682], [3.865, 4.947, 12.566], [2.096, 7.242, 5.373], [6.136, 8.044, 7.894], [7.091, 1.838, 5.64], [10.141, 2.375, 12.375], [9.135, 4.276, 6.989], [0.604, 6.722, 5.86], [6.324, 7.329, 6.431], [3.176, 3.6, 8.625], [0.044, 10.402, 12.61], [7.552, 5.71, 13.97], [7.365, 2.429, 9.816], [7.843, 4.937, 9.007], [9.776, 2.42, 5.494], [7.573, 7.948, 10.134], [1.634, 8.375, 9.145], [1.421, 3.504, 6.66], [3.222, 7.095, 7.696], [9.583, 3.781, 10.32], [3.409, 7.758, 6.218], [8.639, 8.682, 7.825], [4.76, 10.312, 13.618], [4.869, 7.239, 5.709], [3.691, 8.352, 10.829], [10.0, 7.893, 5.595], [8.78, 8.806, 6.177], [1.85, 10.22, 10.746], [7.026, 10.352, 9.032], [8.06, 8.811, 12.538], [0.177, 3.622, 11.477], [7.478, 3.167, 14.005], [1.586, 3.386, 10.74], [5.224, 0.85, 7.049], [3.758, 9.966, 8.734], [0.233, 4.912, 12.446], [2.839, 4.038, 13.383], [0.204, 5.249, 5.24], [0.657, 6.54, 7.478], [2.81, 9.276, 9.823], [5.748, 2.313, 6.528], [7.341, 4.352, 11.632], [3.131, 6.104, 20.194], [6.091, 2.172, 20.426], [7.308, 2.296, 24.0], [0.616, 9.305, 20.394], [3.757, 2.741, 14.636], [6.582, 4.01, 19.316], [-0.091, 3.882, 19.575], [7.301, 9.338, 16.866], [3.141, 1.909, 19.786], [2.058, 5.801, 23.994], [9.859, 7.679, 19.832], [9.75, 2.299, 23.943], [1.338, 9.808, 17.851], [7.31, 5.795, 23.995], [2.051, 9.3, 23.997], [9.704, 7.552, 21.986], [8.454, 7.548, 23.573], [5.684, 2.434, 15.432], [5.868, 9.296, 22.472], [0.48, 2.117, 20.425], [8.455, 0.545, 23.575], [1.875, 4.065, 18.836], [6.981, 4.043, 22.183], [8.844, 5.73, 16.033], [8.192, 7.088, 19.053], [3.202, 0.547, 23.573], [4.454, 0.546, 21.988], [6.983, 0.544, 22.187], [1.53, 0.469, 19.576], [4.454, 7.545, 21.986], [3.202, 7.549, 23.57], [3.204, 4.048, 23.574], [8.024, 0.948, 20.234], [3.298, 3.94, 16.263], [8.619, 9.604, 19.791], [0.618, 5.801, 22.467], [7.031, 8.633, 18.68], [5.887, 5.461, 20.364], [5.868, 5.795, 22.472], [6.982, 7.547, 22.185], [4.454, 4.046, 21.99], [9.705, 0.547, 21.987], [4.707, 3.699, 18.649], [9.751, 5.8, 23.94], [2.955, 2.465, 17.567], [6.751, 0.527, 18.709], [5.336, 7.661, 18.402], [1.732, 7.551, 22.178], [1.733, 0.55, 22.181], [5.749, 9.343, 20.352], [5.867, 2.293, 22.473], [6.245, 0.486, 16.601], [0.615, 9.3, 22.468], [8.485, 2.842, 19.624], [4.774, 0.638, 19.684], [9.746, 9.3, 23.942], [0.619, 2.299, 22.47], [2.057, 2.3, 23.998], [7.814, 1.578, 15.775], [2.614, 7.782, 18.113], [0.271, 7.72, 18.029], [3.684, 9.108, 13.385], [4.493, 9.296, 23.94], [8.455, 4.044, 23.57], [4.499, 2.296, 23.946], [4.5, 5.8, 23.946], [7.303, 9.296, 24.005], [1.733, 4.049, 22.183], [0.13, 5.772, 20.311], [3.472, 4.256, 20.1], [9.705, 4.045, 21.984], [3.958, 7.849, 19.71], [0.163, 0.628, 15.945], [1.529, 5.753, 16.676], [1.444, 8.46, 18.024], [9.92, 5.966, 12.715], [7.408, 4.593, 17.604], [9.826, 6.36, 14.039], [3.243, 9.797, 19.812], [9.802, 4.512, 17.753], [4.148, 1.254, 13.3], [5.294, 10.164, 15.114], [2.55, 1.601, 15.674], [6.005, 9.963, 12.608], [7.01, 2.433, 15.065], [1.098, 1.754, 17.965], [7.341, 9.986, 12.624], [8.63, 4.936, 17.168], [9.162, 6.514, 11.73], [8.687, 5.934, 14.716], [10.029, 8.706, 10.761]]}, "run_times": ["melt and quench of 2 cells with the learned potential PET-MAD, 64 runs (163 atoms): 2,264 to 5,945 s each on 4 vCPUs (AMD EPYC, Intel Xeon).", "r²SCAN relaxation, 128 runs (163 atoms): 100 to 1,123 s each on 16 vCPUs (AMD EPYC, Intel Xeon).", "HSE06 single point, 4 runs (163 atoms): 363 to 443 s each on 16 vCPUs (AMD EPYC)."]}